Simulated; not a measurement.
{"material": "amorphous Si₀.₉Mg₀.₁O₁.₉ on monolayer WS₂", "family": "amorphous insulators on monolayer channels", "design": {"channel": "WS2", "host": "Si", "guest": "Mg", "share": 0.1, "nitrogen": 0}, "what": "one cell of amorphous Si₀.₉Mg₀.₁O₁.₉", "formula": "Mg4O76Si36", "method": "Quenched from the melt with the learned potential PET-MAD, which also gave the vibrations, and relaxed with its cell in r²SCAN (our DFT code). The gap with vibrations is from one snapshot, so its difference from the gap at rest is noisy. A gap is at Γ. It passes over one filled level for every 20 anions, and up to as many empty ones that are spread over fewer than ten atoms. The optical permittivity is from r²SCAN in VASP.", "check_against_measurements": {"summary": "This method failed its check, against 20 barriers for holes by photoemission on MoS₂ and WS₂ of one or more layers. A change of insulator was 1.31 eV off (root mean square), where 0.5 was allowed and predicting no change gives 1.28. The values were 1.0 eV off, and the worst, one each of TiO₂ and ZnO, 2.5 eV. Three changes of channel on silica were 0.95 eV off, against 0.57. Six conduction edges by internal photoemission were from 0.4 eV too low to 1.4 eV too high. These figures are from before hydrogen was tethered to the anions in the melt. The channel's gap, which the barrier for electrons subtracts, is unchecked, as are the density, the permittivity and the bonds.", "properties": {}}, "caveats": ["By our own rule, a cell is partly crystallised if its cations' strongest Bragg peak is over half a perfect crystal's. Glassy ones have 0.15 to 0.4 of it, and some lie between.", "The hybrid's gaps of these glasses can miss those of real films by about 2 eV either way. Silica's is 9.9 eV against a measured 8.9 (Afanas'ev and Stesmans, 2000)."], "quench_ps": 13.8, "partly_crystallised": false, "density_g_cm3": 2.314, "optical_permittivity_zz": 2.203, "gap_ev": {"r2scan": 5.206, "hse06": 6.31, "dielectric_dependent_pbe0": 9.175, "dielectric_dependent_pbe0_with_vibrations": 9.197}, "cations": {"Mg": {"anions_around": 4.0, "median_bond_angstrom": 1.978}, "Si": {"anions_around": 4.0, "median_bond_angstrom": 1.619}}, "largest_force_left_ev_angstrom": 0.023, "structure_from_learned_potential": {"lattice_angstrom": [[11.887, 0.0, 0.0], [0.0, 11.887, 0.0], [0.0, 0.0, 11.887]], "sites_fractional": [["O", 0.2818, 0.8115, 0.3799], ["O", 0.1293, 0.6716, 0.6848], ["O", 0.5775, 0.4642, 0.5732], ["O", 0.4854, 0.0692, 0.5783], ["Si", 0.4429, 0.7093, 0.8515], ["Si", 0.8599, 0.0449, 0.1049], ["Si", 0.8349, 0.3855, 0.3818], ["Si", 0.1528, 0.5383, 0.1955], ["O", 0.6819, 0.3321, 0.074], ["O", 0.0676, 0.5424, 0.5152], ["O", 0.2552, 0.1344, 0.8886], ["Si", 0.5651, 0.9236, 0.8626], ["O", 0.7957, 0.8605, 0.6653], ["O", 0.0591, 0.4654, 0.7234], ["Si", 0.0832, 0.3307, 0.7395], ["Si", 0.1749, 0.0226, 0.8819], ["Si", 0.7854, 0.6039, 0.7086], ["O", 0.0659, 0.5651, 0.0927], ["O", 0.9068, 0.6101, 0.6471], ["Si", 0.476, 0.9495, 0.6379], ["O", 0.8376, 0.8379, 0.277], ["Si", 0.9789, 0.178, 0.2978], ["O", 0.5504, 0.7894, 0.8464], ["Si", 0.5371, 0.5069, 0.9204], ["O", 0.1305, 0.9023, 0.2278], ["O", 0.5681, 0.2559, 0.4955], ["Si", 0.3388, 0.1388, 0.3434], ["O", 0.9229, 0.2843, 0.3568], ["O", 0.8739, 0.3739, 0.0849], ["O", 0.0237, 0.1014, 0.3994], ["O", 0.1652, 0.9864, 0.0157], ["O", 0.0044, 0.6681, 0.8964], ["O", 0.8319, 0.7074, 0.0247], ["Si", 0.985, 0.1056, 0.7251], ["O", 0.4181, 0.2667, 0.6603], ["O", 0.9551, 0.7104, 0.426], ["O", 0.2271, 0.2833, 0.0524], ["O", 0.6908, 0.9612, 0.8324], ["O", 0.0553, 0.0747, 0.836], ["Si", 0.0909, 0.908, 0.0968], ["Si", 0.6248, 0.9022, 0.1038], ["Si", 0.0137, 0.9972, 0.486], ["O", 0.5503, 0.9253, 0.2107], ["Si", 0.3322, 0.594, 0.026], ["O", 0.9069, 0.5009, 0.3716], ["O", 0.4922, 0.5846, 0.8162], ["O", 0.7455, 0.3836, 0.2799], ["O", 0.7425, 0.7804, 0.4684], ["Si", 0.6996, 0.365, 0.7919], ["O", 0.1041, 0.7793, 0.0513], ["Si", 0.3893, 0.8051, 0.4668], ["Si", 0.8835, 0.7338, 0.9023], ["Si", 0.2293, 0.2639, 0.9185], ["O", 0.6853, 0.6671, 0.6401], ["O", 0.1039, 0.5986, 0.306], ["O", 0.112, 0.9088, 0.4566], ["O", 0.6341, 0.5823, 0.9784], ["O", 0.7669, 0.3674, 0.4963], ["Si", 0.1963, 0.9122, 0.348], ["Mg", 0.7907, 0.9878, 0.3212], ["O", 0.6557, 0.0232, 0.3842], ["Si", 0.0952, 0.6559, 0.9961], ["O", 0.9869, 0.2414, 0.7017], ["Si", 0.0395, 0.5782, 0.6436], ["O", 0.8964, 0.932, 0.4591], ["O", 0.3502, 0.2011, 0.4637], ["O", 0.7864, 0.3017, 0.8767], ["O", 0.5541, 0.9486, 0.9954], ["Si", 0.8108, 0.9357, 0.777], ["O", 0.0752, 0.2062, 0.2066], ["O", 0.4823, 0.8852, 0.4095], ["O", 0.6426, 0.7666, 0.0993], ["Si", 0.3233, 0.3476, 0.7114], ["Si", 0.4571, 0.1988, 0.5486], ["O", 0.8406, 0.1536, 0.0254], ["O", 0.8812, 0.0996, 0.2335], ["Mg", 0.2427, 0.5847, 0.7671], ["O", 0.2535, 0.0341, 0.349], ["O", 0.9639, 0.9611, 0.0841], ["O", 0.1986, 0.3026, 0.672], ["O", 0.2761, 0.5866, 0.1499], ["Si", 0.6972, 0.7967, 0.5946], ["Si", 0.7585, 0.4207, 0.1514], ["Si", 0.7117, 0.6554, 0.0645], ["Mg", 0.4629, 0.5651, 0.6081], ["Si", 0.0074, 0.5873, 0.4023], ["Si", 0.7978, 0.2831, 0.01], ["O", 0.3981, 0.7058, 0.9834], ["O", 0.5822, 0.866, 0.6137], ["O", 0.3226, 0.3385, 0.8505], ["O", 0.7945, 0.6772, 0.8209], ["Si", 0.5405, 0.9832, 0.334], ["O", 0.5862, 0.3943, 0.8648], ["O", 0.4176, 0.6834, 0.5084], ["Si", 0.1895, 0.2795, 0.1823], ["O", 0.2153, 0.6007, 0.9412], ["O", 0.6744, 0.2918, 0.6822], ["O", 0.7589, 0.4788, 0.7478], ["O", 0.8908, 0.8656, 0.866], ["O", 0.4595, 0.091, 0.31], ["Mg", 0.2334, 0.8172, 0.6909], ["O", 0.3342, 0.4791, 0.6805], ["O", 0.1635, 0.4068, 0.2217], ["O", 0.3415, 0.7195, 0.7651], ["O", 0.108, 0.3109, 0.8729], ["Si", 0.6439, 0.3512, 0.5592], ["O", 0.3619, 0.8827, 0.5886], ["O", 0.7428, 0.976, 0.1147], ["Si", 0.8602, 0.8041, 0.4025], ["O", 0.86, 0.0581, 0.7475], ["O", 0.7417, 0.5561, 0.154], ["O", 0.4245, 0.4942, 0.0028], ["O", 0.0293, 0.0403, 0.6129], ["O", 0.4747, 0.9748, 0.7737], ["O", 0.2122, 0.9248, 0.8026], ["O", 0.2914, 0.2286, 0.2536]]}, "structure_after_r2scan": {"lattice_angstrom": [[11.851, 0.085, 0.066], [0.085, 11.716, 0.012], [0.066, 0.012, 12.012]], "sites_fractional": [["O", 0.287, 0.8145, 0.3809], ["O", 0.1283, 0.6749, 0.6792], ["O", 0.5858, 0.4624, 0.5802], ["O", 0.48, 0.0694, 0.5759], ["Si", 0.4406, 0.7084, 0.8517], ["Si", 0.8619, 0.0401, 0.1054], ["Si", 0.8364, 0.3855, 0.3795], ["Si", 0.1488, 0.5358, 0.1921], ["O", 0.6836, 0.325, 0.0767], ["O", 0.0669, 0.5445, 0.5106], ["O", 0.2539, 0.1348, 0.8821], ["Si", 0.5575, 0.9284, 0.8641], ["O", 0.7927, 0.8609, 0.6715], ["O", 0.0605, 0.4681, 0.7192], ["Si", 0.0832, 0.3315, 0.7382], ["Si", 0.1739, 0.0225, 0.8801], ["Si", 0.7876, 0.6033, 0.7117], ["O", 0.0631, 0.5649, 0.0905], ["O", 0.9061, 0.613, 0.6439], ["Si", 0.4712, 0.9515, 0.6407], ["O", 0.8272, 0.8494, 0.2847], ["Si", 0.9788, 0.1749, 0.2929], ["O", 0.5459, 0.792, 0.8471], ["Si", 0.5394, 0.5022, 0.9182], ["O", 0.1433, 0.9106, 0.2277], ["O", 0.5762, 0.2537, 0.4991], ["Si", 0.3377, 0.1424, 0.3443], ["O", 0.9301, 0.2884, 0.3485], ["O", 0.8739, 0.3745, 0.086], ["O", 0.0162, 0.0982, 0.3975], ["O", 0.1666, 0.9896, 0.0135], ["O", 0.0096, 0.6789, 0.899], ["O", 0.8328, 0.7002, 0.0263], ["Si", 0.9836, 0.1056, 0.7245], ["O", 0.4207, 0.2686, 0.6587], ["O", 0.9523, 0.7143, 0.4218], ["O", 0.2253, 0.2813, 0.0487], ["O", 0.6819, 0.9694, 0.8308], ["O", 0.053, 0.0738, 0.8342], ["Si", 0.0996, 0.9097, 0.0995], ["Si", 0.6256, 0.9029, 0.0993], ["Si", 0.0109, 0.9955, 0.4873], ["O", 0.5613, 0.924, 0.2128], ["Si", 0.332, 0.5887, 0.0243], ["O", 0.9034, 0.5045, 0.3704], ["O", 0.4939, 0.5827, 0.8164], ["O", 0.7448, 0.3799, 0.2815], ["O", 0.7392, 0.7798, 0.4759], ["Si", 0.706, 0.3603, 0.7924], ["O", 0.1168, 0.7782, 0.0578], ["Si", 0.3933, 0.8056, 0.4677], ["Si", 0.883, 0.7355, 0.9061], ["Si", 0.2279, 0.2653, 0.9155], ["O", 0.6838, 0.6669, 0.6488], ["O", 0.1013, 0.5987, 0.302], ["O", 0.1076, 0.9039, 0.4535], ["O", 0.6384, 0.5754, 0.9738], ["O", 0.774, 0.3619, 0.4957], ["Si", 0.199, 0.916, 0.3513], ["Mg", 0.791, 0.0018, 0.3366], ["O", 0.6496, 0.035, 0.3866], ["Si", 0.0981, 0.6577, 0.9975], ["O", 0.9866, 0.2433, 0.7009], ["Si", 0.0396, 0.5809, 0.6382], ["O", 0.8909, 0.9336, 0.4673], ["O", 0.3588, 0.2135, 0.4572], ["O", 0.7922, 0.2996, 0.8794], ["O", 0.5478, 0.9518, 0.9966], ["Si", 0.8045, 0.9399, 0.7805], ["O", 0.0764, 0.1954, 0.2011], ["O", 0.488, 0.8832, 0.4099], ["O", 0.6387, 0.765, 0.0895], ["Si", 0.3232, 0.3484, 0.7108], ["Si", 0.4602, 0.2023, 0.5465], ["O", 0.8506, 0.1513, 0.0259], ["O", 0.8773, 0.1001, 0.2322], ["Mg", 0.2384, 0.5855, 0.7667], ["O", 0.2492, 0.0416, 0.3669], ["O", 0.969, 0.9556, 0.0915], ["O", 0.2001, 0.3, 0.6727], ["O", 0.2741, 0.5797, 0.1468], ["Si", 0.6954, 0.797, 0.6015], ["Si", 0.7557, 0.4164, 0.1534], ["Si", 0.7097, 0.6507, 0.0617], ["Mg", 0.4658, 0.5633, 0.6103], ["Si", 0.0054, 0.5892, 0.3991], ["Si", 0.802, 0.2808, 0.0114], ["O", 0.3958, 0.7032, 0.9826], ["O", 0.5792, 0.8676, 0.6184], ["O", 0.3214, 0.341, 0.8484], ["O", 0.8001, 0.6751, 0.8235], ["Si", 0.5418, 0.9833, 0.3331], ["O", 0.5892, 0.3878, 0.862], ["O", 0.4219, 0.6822, 0.5098], ["Si", 0.187, 0.2749, 0.1774], ["O", 0.2158, 0.5965, 0.9404], ["O", 0.6855, 0.2857, 0.6832], ["O", 0.7654, 0.4756, 0.7494], ["O", 0.8808, 0.8704, 0.873], ["O", 0.4526, 0.085, 0.3027], ["Mg", 0.2318, 0.8166, 0.6888], ["O", 0.333, 0.4811, 0.6788], ["O", 0.1543, 0.4021, 0.2184], ["O", 0.3401, 0.7185, 0.7657], ["O", 0.1062, 0.3144, 0.8708], ["Si", 0.6526, 0.3474, 0.5628], ["O", 0.3607, 0.8832, 0.5881], ["O", 0.7452, 0.9723, 0.0994], ["Si", 0.8533, 0.8077, 0.4058], ["O", 0.8576, 0.0608, 0.7471], ["O", 0.7325, 0.553, 0.1554], ["O", 0.4272, 0.4889, 0.0012], ["O", 0.0291, 0.0399, 0.6121], ["O", 0.4667, 0.9792, 0.7747], ["O", 0.2116, 0.9218, 0.8029], ["O", 0.2892, 0.2275, 0.2504]]}, "run_times": ["r²SCAN and HSE06 on the channel in our DFT code, 2 runs (3 to 12 atoms): 22 to 28 s each on 16 vCPUs (AMD EPYC, Intel Xeon).", "melt, quench and vibrations of the glass with PET-MAD, 6 runs (116 atoms): 1,085 to 1,237 s each on 4 vCPUs (Intel Xeon).", "r²SCAN relaxation of the glass in our DFT code, 6 runs (116 atoms): 180 to 485 s each on 16 vCPUs (AMD EPYC, Intel Xeon).", "levels of the glass in our DFT code, once with HSE06 and twice with dielectric-dependent PBE0, 6 runs (116 atoms): 208 to 313 s each on 16 vCPUs (AMD EPYC).", "melt and quench of the film with PET-MAD, 16 runs (140 atoms): 2,086 to 3,187 s each on 4 vCPUs (AMD EPYC).", "relaxation of the sheet on the film with PET-MAD and D3, 16 runs (176 atoms): 417 to 777 s each on 4 vCPUs (AMD EPYC).", "r²SCAN+rVV10 relaxation of the stack in our DFT code, 16 runs (176 atoms): 68 to 147 s each on 16 vCPUs (AMD EPYC, Intel Xeon)."]}